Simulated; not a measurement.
{"formula": "Rb2ZrTeS2", "space_group": "Cmcm", "property": "refractive index and optical absorption", "method": {"name": "r²SCAN+rVV10 by independent particles, moved to HSE06's gap, without excitons, local fields, phonons or spin–orbit coupling", "program": "dft", "known_error": "In our tests on 54 crystals with direct gaps over 1.2 eV, it missed the refractive index measured below the gap by 3% on average, while Abbe numbers were about a quarter too high, and absorption near the edge was often only half the measured."}, "notes": ["If p, d or f levels of Te form a band edge, spin–orbit coupling mixes them, which can brighten a weak or forbidden transition, though not one that parity forbids, and can shrink the spread between polarisations.", "The onsets share the error of HSE06's gap. In our tests on 150 semiconductors to which it gave 1 to 4 eV, HSE06 missed the measured gap by 0.3 eV on average, and was up to about 1 eV too narrow in ionic ones.", "Coordinates of k are in the reciprocal axes of the conventional cell.", "The remaining notes are on the crystal's structure and ground state.", "The gap in r²SCAN+rVV10 is typically 20 to 30% too narrow, by our tests."], "caution": "Some of these results are doubtful; see the notes after them.", "values": {"refractive_index_at_long_wavelengths": 2.26, "electronic_permittivity": 5.11, "refractive_index_at_589_nm": 2.51, "refractive_index_at_589_nm_by_polarisation": {"along a": 2.3, "along b": 2.59, "along c": 2.62}, "birefringence_at_long_wavelengths": 0.193, "birefringence_at_589_nm": 0.317, "abbe_number": null, "onset_of_direct_absorption_at_1_per_μm_eV": 2.48, "onset_above_band_gap_eV": 0.52, "onset_of_direct_absorption_at_10_per_μm_eV": 2.71, "direct_absorption_at_589_nm_per_μm": 0.4, "efficiency_of_an_ideal_solar_cell_0.5_μm_thick_by_direct_absorption_percent": 13.4}, "structure": {"cell": {"a": 12.032, "b": 9.574, "c": 6.841}, "sites": [["Rb", "8g", 0.1669, 0.1841, 0.25], ["Zr", "4c", 0, 0.5727, 0.25], ["Te", "4c", 0, 0.8563, 0.25], ["S", "8e", 0.3576, 0, 0]], "relaxed_in": "r²SCAN+rVV10", "starting_structure": "a guess, made by putting other elements into another crystal's structure, and relaxing or resizing it with learned potentials"}, "ground_state": {"method": "r²SCAN+rVV10", "program": "dft", "energy_above_hull_meV_per_atom": 0, "magnetic_order": "none"}, "notes_on_the_results": {"notes": ["Every transition is moved up by 0.45 eV, which makes the least direct gap 1.96 eV, as in HSE06. That is also its band gap.", "The transition across r²SCAN+rVV10's least direct gap, at the zone-boundary point k = (1, 0, 0), is weak: its Kane energy 2|p|²/m is 0.08 eV, as a mean over polarisations (0.00 along a, 0.00 along b and 0.24 along c). The first transition at that point whose mean Kane energy is 1 eV or more lies 0.71 eV higher.", "Direct absorption that is under 1 per μm, but can still matter in a thick piece, begins at the least direct gap of 1.96 eV.", "Some polarisation reaches 1 per μm at 2.09 eV, and at 2.94 eV all of them do, a spread of 0.84 eV. By axis, it is first reached at 2.45 eV along a, 2.94 eV along b and 2.09 eV along c. In between, the strongest absorption falls back to 1.0 per μm, at 2.41 eV.", "Up to 9 eV, the mean ε₂, smoothed by 0.1 eV, has peaks of 2.5 at 2.8 eV, 7.7 at 3.9 eV, 6.3 at 6.6 eV and 4.2 at 8.4 eV.", "Light of 589 nm lies above the direct gap, so the index there is the real part of a complex one, which we haven't tested and which can change fast with the wavelength. The mean index rises by 0.3268 from 656 to 486 nm, for an Abbe number of 4.6, which doesn't count, since the crystal absorbs at or near those wavelengths.", "Sunlight (AM1.5G) offers 15.4 mA/cm² above the band gap of 1.96 eV, of which a film 500 nm thick on a mirror, with no reflection at its front, absorbs 8.8. With only the radiative loss of a perfect absorber with that gap, a film's efficiency would be 13.4%.", "Spin–orbit coupling, which is left out, narrows the least direct gap by 0.05 eV, and may move the onsets by as much."]}, "run_times": {"this_property": ["HSE06 single point with band energies (12 atoms, 36 k-points, bands at 2 k-points): 34 s on 16 vCPUs (Intel Xeon).", "r²SCAN+rVV10 single point with independent-particle optics (12 atoms, 48 k-points, 12-point k-mesh for the optics, 137 bands, k·p interpolation between the k-points): 77 s on 4 vCPUs (Intel Xeon).", "r²SCAN+rVV10 single point with independent-particle optics (12 atoms, 48 k-points, 1 k-point for the optics, 34 empty bands): 34 s on 4 vCPUs (Intel Xeon).", "Together these used 16 vCPU-minutes."]}}